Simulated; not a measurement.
{"formula": "ZnFeAlO4", "space_group": "Imma", "property": "surface energy and band edges", "of": {"face": "(0 0 1)", "terminations": ["Zn, with 2 O at 0.88 Å beneath it as cut", "Al2O4, with Zn at 1.03 Å beneath it as cut"]}, "method": {"name": "r²SCAN+U (U = 2.5 eV on Fe) on a slab", "program": "dft"}, "notes": ["The cut breaks 5.9 Al–O (1.91 Å), 5.9 Fe–O (2.03 Å) and 5.9 Zn–O (1.98 Å) bonds per nm², for the two new faces together.", "The slab's two sides differ, so its energy and stress are their means, and any pair of numbers is in the order of the terminations.", "With a U, the d or f electrons at a face may have several states, and no other was sought.", "The slab is bare and stoichiometric. A learned potential (PET-OMat) chose its cut.", "The remaining notes are on the crystal's structure and ground state.", "In our tests on oxides, the gap in r²SCAN with a U missed measured ones by 0.5 eV on average, and was about as often too wide as too narrow.", "r²SCAN+U can choose the wrong magnetic order, or give one to a crystal that really has none."], "caution": "Some of these results are doubtful; see the notes after them.", "structure": {"cell": {"a": 5.88, "b": 5.791, "c": 8.305}, "sites": [["Zn", "4e", 0, 0.25, 0.6242], ["Fe", "4c", 0.25, 0.25, 0.25], ["Al", "4a", 0, 0, 0], ["O", "8h", 0, 0.0149, 0.2297], ["O", "8i", 0.2182, 0.25, 0.0064]], "relaxed_in": "r²SCAN+U (U = 2.5 eV on Fe)", "starting_structure": "a guess, made by putting other elements into another crystal's structure, and relaxing or resizing it with learned potentials", "slab": {"atoms": 84, "thickness_A": 24.9, "surface_cell": {"a": 5.79, "b": 5.88, "gamma": 90.0}}}, "values": {"mean_surface_energy_J_per_m2": null, "ionisation_energy_eV": null, "electron_affinity_eV": null}, "ground_state": {"method": "r²SCAN+U", "program": "dft", "energy_above_hull_meV_per_atom": 13, "magnetic_order": "antiferromagnetic"}, "notes_on_the_results": {"notes": ["As cut, the slab has an electric field inside, from a polar cut or from charge that passes between its sides, and it wasn't relaxed. Another termination of this face needn't have one. Such a field tilts a slab's levels, and makes its energy depend on its thickness. So its figures are unreliable, and none is given as a value."], "on_the_method": {"known_error": "None applies, since it gives no value."}}, "run_times": {"this_property": ["The learned potential PET-OMat, first guess at the structure, which DFT may not use (28 atoms): 9 s on 4 vCPUs (Intel Xeon).", "The learned potential PET-OMat, screening and relaxations of candidate slabs, 4 runs: from 67 s (at most 96 atoms, 1 face) to 11 min (at most 200 atoms, 6 faces) on 16 vCPUs, summing to 17 min.", "r²SCAN+U relaxation in a fixed cell, 6 runs (spin-polarised, cell with vacuum): from 76 s (56 atoms, 9 k-points, 6 steps) to 15 min (140 atoms, 12 k-points, 11 steps) on 16 vCPUs, summing to 29 min.", "r²SCAN+U single point, 18 runs (spin-polarised): from 29 s (28 atoms, 120 k-points) to 12 min (84 atoms, 100 k-points, cell with vacuum) on 16 vCPUs, summing to 80 min.", "r²SCAN+U single point, 3 runs (28 atoms, spin-polarised): from 32 s (54 k-points) to 41 s (48 k-points) on 4 vCPUs (Intel Xeon), summing to 1.9 min.", "r²SCAN+U single point with band energies, 3 runs (spin-polarised, cell with vacuum): from 7.3 min (84 atoms, 16 k-points, bands at 38 k-points) to 15 min (140 atoms, 15 k-points, bands at 18 k-points) on 16 vCPUs (Intel Xeon), summing to 34 min.", "r²SCAN+U single point with band energies (28 atoms, 24 k-points, bands at 1 k-point, spin-polarised): 22 s on 4 vCPUs (Intel Xeon).", "HSE06 single point, 4 runs (spin-polarised): from 39 s (28 atoms, 24 k-points) to 12 min (84 atoms, 6 k-points, cell with vacuum) on 16 vCPUs, summing to 16 min.", "Together these used 47 vCPU-hours.", "These runs were for 6 cuts of its faces together."]}}